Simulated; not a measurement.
{"material": "amorphous Sn₅₈In₃₁Ge₁₁ oxide", "nominal_atomic_percent": {"Ge": 3.87, "In": 10.9, "O": 64.85, "Sn": 20.39}, "how_its_cells_were_made": "The learned potential PET-MAD-S 1.6 cooled 6 melts of about 100 atoms (starting temperature 3500 to 4100 K) at 77 to 91 K/ps, with its pressure corrected to DFT's, to 45% of their starting temperature, and then to 300 K in a few ps. VASP, in r²SCAN+rVV10 without spin, then relaxed each glass's atoms and volume at 0 K. Springs kept the hot anions from pairing. So fast a quench leaves more disorder than a real glass has, and the composition may really crystallise or unmix.", "cell": "Number 6 of 6. One cell's values scatter about the glass's.", "atoms_in_the_cell": {"Ge": 4, "In": 12, "O": 66, "Sn": 20}, "structure": {"method": "A learned potential's quench, last relaxed in r²SCAN+rVV10 by our DFT code.", "cubic_cell_side_angstrom": 10.936, "positions_angstrom": {"Ge": [[6.95, 3.25, 0.88], [0.83, 5.72, 6.11], [3.07, 8.98, 8.07], [4.3, 1.54, 1.49]], "In": [[5.29, 8.33, 5.31], [1.12, 4.43, 3.27], [10.51, 8.88, 7.35], [7.18, 1.05, 9.27], [6.21, 3.45, 6.28], [4.12, 6.1, 7.82], [6.81, 6.82, 0.72], [9.03, 1.84, 2.78], [6.21, 10.71, 3.17], [7.16, 4.63, 9.24], [1.76, 1.1, 6.86], [8.72, 9.47, 10.59]], "O": [[0.35, 5.78, 1.73], [8.04, 8.4, 1.25], [6.07, 6.11, 2.67], [1.38, 7.94, 2.88], [1.94, 3.72, 1.27], [8.97, 0.58, 10.38], [10.59, 5.18, 7.46], [7.98, 4.68, 5.58], [4.98, 1.5, 3.23], [5.81, 6.79, 6.67], [6.71, 9.89, 9.77], [9.99, 8.98, 3.07], [5.02, 8.12, 0.9], [1.62, 9.92, 4.72], [0.46, 5.27, 10.08], [6.68, 1.41, 5.98], [0.83, 0.31, 10.47], [3.42, 1.79, 10.87], [6.14, 2.64, 10.17], [7.36, 1.6, 1.48], [9.37, 2.23, 5.08], [7.94, 3.87, 2.41], [6.32, 4.9, 0.22], [6.96, 6.74, 9.33], [10.9, 4.51, 5.05], [3.09, 3.76, 3.76], [8.46, 3.49, 10.64], [10.55, 3.14, 2.05], [5.21, 1.09, 8.45], [10.63, 8.7, 0.36], [0.43, 7.49, 6.02], [3.16, 4.69, 9.68], [10.88, 2.61, 7.63], [0.35, 10.84, 7.79], [4.38, 8.01, 8.85], [3.24, 10.49, 7.14], [1.97, 5.96, 4.7], [5.07, 3.24, 1.5], [5.2, 4.21, 8.03], [2.66, 1.32, 2.3], [6.34, 9.57, 6.89], [2.46, 2.48, 8.34], [3.2, 10.04, 9.72], [2.33, 7.47, 0.12], [0.18, 2.75, 10.25], [2.17, 5.26, 7.28], [4.78, 10.36, 4.8], [3.38, 5.89, 1.87], [1.4, 8.53, 8.62], [8.5, 7.54, 6.27], [8.95, 8.69, 8.67], [9.59, 9.9, 5.69], [5.73, 4.32, 4.46], [6.83, 8.76, 3.92], [5.12, 10.88, 1.18], [3.88, 7.89, 3.82], [4.13, 2.04, 6.07], [8.7, 0.79, 7.82], [2.34, 9.78, 1.44], [8.12, 0.23, 3.83], [8.94, 6.05, 0.62], [3.26, 7.91, 6.55], [7.93, 3.42, 7.75], [1.48, 1.73, 4.96], [8.93, 6.67, 3.52], [10.91, 0.66, 2.18]], "Sn": [[9.91, 7.38, 1.78], [3.25, 7.93, 1.92], [1.21, 1.83, 0.92], [7.52, 5.24, 3.77], [8.51, 0.62, 5.82], [8.69, 8.48, 4.53], [2.12, 5.47, 0.32], [1.45, 9.31, 10.55], [10.38, 1.14, 9.07], [9.53, 3.73, 6.43], [4.61, 4.67, 2.86], [4.23, 2.77, 9.29], [3.29, 1.83, 4.26], [10.05, 4.39, 0.5], [4.94, 9.57, 10.51], [2.09, 7.97, 4.84], [7.23, 7.95, 7.77], [1.15, 4.04, 8.61], [5.09, 0.3, 6.59], [0.83, 9.99, 2.92]]}}, "density": {"method": "The volume that VASP's r²SCAN+rVV10 gave after the learned potential's quench.", "known_error": "It was 4% from the measured density (root mean square) in 45 oxide glasses and dense films.", "g_per_cm3": 6.47}, "thermal_conductivity": {"method": "Calculated by the harmonic theory of Allen and Feldman, in r²SCAN+rVV10 without spin, by our plane-wave PAW DFT code. That relaxed the cell's atoms again at its volume, to 0.003 eV/Å, and found its force constants by perturbation theory, at 500 eV and Γ. They were interpolated to 4×4×4 wavevectors, with the long-ranged forces of the Born charges. A mode's diffusivity sums its couplings to the others by the heat flux, and we gave that sum's delta function a Gaussian's standard deviation of 1.1 meV, which is four spacings of the lower half of the modes. The modes have Bose–Einstein statistics, and the structure is frozen at every temperature. Anharmonicity, the long free paths of sound waves, any electrons' heat and a film's interfaces are left out.", "known_error": "It usually reads low, and it failed its check on films. For about 55 bulk oxide glasses at room temperature, it gave a median 0.8 of the measured value, and 0.65 to 1.1 for eight in ten. About a quarter of those were measured as diffusivities, which we multiplied by our own heat capacities. For 19 oxide and nitride films the median was 0.8 too, but that range was 0.5 to 1.6, and it predicted the changes between one laboratory's films no better than assuming none. In–Zn and In–Ga–Zn oxides read 0.45 to 0.75, and no oxide of Hf or Zr could be checked. Other temperatures are nearly unchecked, and the cold values can be much lower still, as Si₃N₄'s was at 100 K.", "at_300_k_w_per_m_k": 0.768, "along_x_y_and_z_at_300_k_w_per_m_k": [0.775, 0.723, 0.806], "by_temperature_w_per_m_k": {"100 K": 0.421, "150 K": 0.555, "200 K": 0.651, "250 K": 0.719, "300 K": 0.768, "400 K": 0.828, "500 K": 0.861, "600 K": 0.881}}, "dielectric_response": {"method": "Perturbation theory in r²SCAN+rVV10 by our DFT code, on a shifted 2×2×2 mesh, with the ions' part from the harmonic modes at Γ. One soft mode can dominate that part in a cell.", "known_error": "These weren't themselves checked against measurements. In 356 oxide cells both constants were a median 2% above those of a method in VASP, whose static constant erred by about 25% against measured oxides. That one was 1.6 to 1.8 times too high for five of nine films with much La or Zr, and only 0.4 to 0.6 of the four highest measured constants, those of Nb₂O₅, SrTa₂O₆, LaLuO₃ and a bismuth borate.", "electronic_dielectric_constant": 4.24, "static_dielectric_constant": 14.2, "mean_born_charges_e": {"Ge": 3.68, "In": 3.38, "O": -2.06, "Sn": 4.03}}, "run_times": ["r²SCAN+rVV10 relaxation, perturbation theory with a field and Allen–Feldman sums in our DFT code (102 atoms): 694 s on 16 vCPUs (AMD EPYC)."]}